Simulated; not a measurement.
{"material": "amorphous SiO₂/largely crystalline HfO₂ with an oxide layer of 50% Ra and 50% Zr, at 10.9×10¹⁴ cations/cm²", "family": "thinner and thicker dipole layers between amorphous silica and largely crystalline hafnia", "design": {"dopant": "Ra", "codopant": "Zr", "share": 50, "cations": 12}, "added_cations_1e14_per_cm2": {"Ra": 5.44, "Zr": 5.44}, "method": "Learned potentials made this structure. NEP89 quenched the two films, and PET-MAD relaxed them, and then, with every mass set to 25 u, melted the middle of the stack at 5000 K, held it at 3200 K for 4.5 ps, cooled it to 1400 K in 9 ps and then to 100 K, and relaxed it. r²SCAN at 500 eV (PAW, Γ point, dipole correction) then relaxed it for up to 12 steps, towards 0.12 eV/Å. Atoms tagged 0 stayed where the potentials put them, and those tagged 2 moved as one body. The undoped stacks' and crystalline oxides' values were calculated beforehand in the DFT code, with the same PAW files. A threshold shift is the vacuum step of a blank, which is the same stack with a layer of HfO₂, less this stack's. The blank's layer has as many cations as this one. What HSE06 adds to the blank is taken from a blank with eight. No cell was tested for whether bonds still join the silica to the hafnia.", "check_against_measurements": "At this dose the method failed its check. With La, Al and Y, mean shifts from the blank were 0.37 V off, where predicting no shift gives 0.29, though the three came out in the measured order. From the stack with no layer, which wasn't the check's zero, they were 0.20 V off. The measured values were interpolated or scaled from other doses, and the other elements and quantities are unchecked at this one. No measured shift was compared for Ra. No measured shift was compared for Zr.", "limits": "There is no silicon channel, gate metal or fixed charge, and the layer was put at the interface by hand. The potentials have no explicit long-range electrostatics. PET-MAD's energies favour large dipoles more than r²SCAN's do, so it probably exaggerates differences between layers. The slab's free faces can set its gap. The melt's height is fixed by an assumed volume for each oxide, which the added thickness mostly repeats.", "note": "This is one small glass. Its step scatters from glass to glass by 0.6 to 1.2 V, depending on the layer, so only the mean of many is a prediction. A state's shares are as the DFT code divides it among the atoms, and another division would give other shares.", "zero_of_the_shifts": "The blank only adds HfO₂ to HfO₂, which should shift nothing, yet its vacuum step lies 0.41 ± 0.05 V from that of the stack with no layer, for an unknown cause. So the zero of these shifts is unsure by about that much, and those from the blank were mostly more negative than the measured ones.", "threshold_shift_of_all_cells_V": {"mean": -0.946, "standard_error": 0.072, "cells": 127, "mean_from_the_stack_with_no_layer": -0.534}, "r2SCAN": {"vacuum_step_hafnia_less_silica_eV": -0.962, "slab_gap_eV": 3.56, "highest_filled_state_shares": {"O": 0.95, "Si": 0.02, "Hf": 0.01, "Zr": 0.01, "Ra": 0.02}, "lowest_empty_state_shares": {"O": 0.38, "Si": 0.0, "Hf": 0.44, "Zr": 0.18, "Ra": 0.01}, "threshold_shift_V": 0.401, "largest_force_left_eV_per_angstrom": 0.083, "dopants": {"Ra": {"effective_coordination_number": 6.03, "oxygen_bond_angstrom": 2.812, "share_of_its_oxygens_on_Si": 0.38, "share_of_its_oxygens_on_Hf": 0.5}, "Zr": {"effective_coordination_number": 4.95, "oxygen_bond_angstrom": 2.069, "share_of_its_oxygens_on_Si": 0.38, "share_of_its_oxygens_on_Hf": 0.42}}, "Si_O_Si_bridges": 42, "oxygens_on_one_Si": 12, "O_O_bonds": 0}, "structure_from_the_learned_potentials": {"cell_angstrom": [10.5, 10.5, 31.0], "elements": "O O Si Si Si O O O Si O O Si O O Si O Si O Si Si O O O O O Si O Si O O O O Si O Si Si O O Si O O O O Si O O O O O O Si O O Si O O O O O O Si O Si O Si Si O O O Si Si O O O O O O O Hf O O Hf O Hf O Hf Hf O Hf O Hf Hf O O Hf O O O Hf O O O O O O Hf O O Hf O O Hf O O Hf O Hf O Hf O Hf Hf Hf O Hf O Hf O O O Hf O O O O O O O O O Hf O O Hf Zr Zr O Ra Zr O Ra Ra Zr O O O Zr Ra Ra O Ra O O Zr O O O O O O O O O O", "tags": "111000111001100110111010000111100000001000100111101011110011111010111000221111211121221112211211222122211221112111112111122122111212121122111112111111111111111111111111111111", "positions_angstrom": [[6.212, 10.256, 10.978], [9.303, 0.224, 10.893], [8.533, 8.443, 14.019], [5.177, 0.056, 6.776], [10.236, 8.836, 7.162], [8.065, 0.122, 8.475], [4.672, 8.492, 9.752], [1.248, 0.396, 10.471], [7.368, 3.451, 12.123], [1.141, 4.42, 7.556], [4.697, 5.555, 5.596], [9.65, 3.088, 10.404], [10.428, 2.395, 11.716], [2.021, 5.082, 5.191], [1.091, 3.98, 5.989], [5.17, 5.841, 10.331], [7.029, 9.038, 11.664], [6.965, 6.523, 6.739], [8.94, 9.822, 9.598], [4.789, 4.568, 9.357], [10.018, 4.637, 10.438], [5.476, 10.496, 8.339], [8.559, 7.237, 12.972], [4.266, 1.364, 6.377], [8.49, 2.088, 6.746], [3.159, 6.142, 5.721], [2.283, 10.496, 5.406], [5.073, 10.066, 9.807], [10.064, 8.847, 14.441], [10.412, 2.255, 9.166], [3.241, 4.627, 9.058], [9.384, 10.019, 6.366], [2.674, 8.983, 5.919], [4.204, 9.258, 6.497], [2.622, 1.268, 6.389], [8.585, 3.684, 6.403], [8.774, 4.814, 7.583], [2.877, 6.382, 7.309], [1.411, 1.546, 9.299], [6.706, 0.15, 6.17], [2.934, 7.616, 5.038], [1.292, 8.655, 6.751], [1.526, 6.31, 9.637], [8.154, 0.487, 6.897], [1.854, 2.555, 5.811], [8.318, 6.606, 9.212], [2.391, 2.589, 10.026], [8.024, 2.896, 10.663], [4.965, 3.125, 10.105], [9.471, 7.399, 6.969], [3.792, 2.116, 10.685], [7.084, 4.106, 5.812], [8.154, 8.651, 10.528], [0.148, 0.779, 11.6], [3.934, 0.572, 10.262], [7.675, 9.579, 13.073], [10.009, 3.853, 5.556], [5.543, 4.683, 7.959], [3.235, 7.248, 11.518], [0.465, 0.348, 13.112], [0.426, 10.224, 14.62], [0.476, 6.86, 11.864], [4.724, 7.31, 10.858], [2.164, 1.002, 7.949], [1.862, 6.313, 11.262], [2.068, 5.464, 8.372], [7.986, 2.507, 13.281], [3.719, 2.14, 12.284], [7.995, 4.973, 12.158], [8.352, 6.4, 7.602], [6.032, 5.204, 6.486], [10.206, 9.215, 8.743], [9.364, 3.412, 24.318], [1.858, 10.273, 23.699], [10.105, 1.95, 22.406], [6.469, 5.56, 20.971], [1.911, 8.631, 17.568], [1.608, 3.471, 19.936], [3.301, 8.673, 24.148], [10.047, 5.402, 22.335], [9.513, 9.205, 18.488], [0.486, 7.782, 18.604], [9.943, 8.757, 25.962], [5.974, 3.714, 23.168], [1.889, 1.678, 25.624], [3.07, 1.636, 23.961], [6.151, 7.369, 21.826], [4.947, 5.721, 23.101], [0.329, 4.495, 18.518], [4.118, 3.455, 24.114], [8.676, 1.494, 24.113], [0.636, 0.188, 22.083], [10.463, 6.215, 19.982], [6.8, 4.829, 24.858], [6.005, 0.165, 23.094], [7.974, 7.512, 20.416], [9.755, 7.107, 24.077], [7.202, 7.82, 25.889], [5.926, 6.693, 24.937], [10.35, 8.818, 21.527], [9.869, 10.248, 23.823], [1.494, 3.629, 23.824], [1.97, 8.724, 25.778], [6.734, 2.163, 24.135], [7.312, 9.055, 22.265], [0.615, 6.999, 25.538], [1.712, 6.888, 23.839], [2.16, 1.853, 22.038], [8.457, 9.507, 20.607], [2.242, 5.242, 21.977], [1.881, 5.104, 25.847], [5.491, 1.088, 20.072], [3.955, 10.381, 18.912], [0.331, 6.23, 17.378], [8.476, 2.322, 20.904], [6.903, 10.163, 19.538], [8.709, 5.316, 24.079], [8.282, 4.997, 18.682], [0.835, 3.689, 21.855], [4.95, 7.66, 20.19], [1.032, 6.994, 21.788], [3.012, 5.249, 24.138], [0.501, 3.461, 25.518], [7.858, 3.922, 22.221], [8.371, 8.616, 24.484], [9.885, 1.496, 25.806], [3.438, 8.959, 20.373], [4.066, 1.491, 16.308], [9.628, 0.815, 20.021], [7.368, 10.41, 24.482], [7.514, 3.43, 17.582], [9.905, 5.287, 25.859], [7.866, 1.366, 17.187], [5.386, 8.464, 23.7], [7.436, 6.838, 23.427], [2.811, 8.298, 22.233], [3.931, 6.84, 25.199], [4.297, 0.097, 24.386], [1.824, 10.31, 20.502], [7.804, 0.839, 22.039], [8.477, 5.494, 20.619], [5.361, 2.073, 21.959], [5.54, 3.901, 17.271], [0.677, 10.346, 25.412], [3.144, 10.234, 16.845], [9.737, 0.816, 17.739], [2.033, 7.471, 20.008], [2.312, 7.166, 15.376], [3.662, 3.921, 13.187], [1.906, 9.892, 15.139], [6.517, 1.049, 14.745], [4.129, 4.972, 19.854], [9.11, 6.311, 11.07], [4.241, 4.968, 14.921], [2.544, 3.151, 14.63], [9.87, 2.924, 17.762], [2.315, 1.557, 19.57], [6.714, 5.738, 14.451], [10.245, 3.379, 14.443], [7.636, 8.239, 15.325], [6.608, 8.195, 17.764], [5.811, 3.76, 12.66], [9.778, 3.77, 20.382], [3.68, 3.478, 16.371], [4.106, 2.363, 19.383], [2.332, 4.993, 12.134], [5.94, 7.803, 11.889], [2.198, 4.227, 17.493], [4.794, 10.15, 21.438], [10.133, 0.689, 15.659], [4.394, 8.852, 16.294], [8.034, 4.041, 15.823], [1.425, 0.982, 17.905], [6.974, 2.504, 19.614]]}, "structure_after_r2SCAN": {"cell_angstrom": [10.5, 10.5, 31.0], "elements": "O O Si Si Si O O O Si O O Si O O Si O Si O Si Si O O O O O Si O Si O O O O Si O Si Si O O Si O O O O Si O O O O O O Si O O Si O O O O O O Si O Si O Si Si O O O Si Si O O O O O O O Hf O O Hf O Hf O Hf Hf O Hf O Hf Hf O O Hf O O O Hf O O O O O O Hf O O Hf O O Hf O O Hf O Hf O Hf O Hf Hf Hf O Hf O Hf O O O Hf O O O O O O O O O Hf O O Hf Zr Zr O Ra Zr O Ra Ra Zr O O O Zr Ra Ra O Ra O O Zr O O O O O O O O O O", "tags": "111000111001100110111010000111100000001000100111101011110011111010111000221111211121221112211211222122211221112111112111122122111212121122111112111111111111111111111111111111", "positions_angstrom": [[6.194, 10.235, 10.928], [9.242, 0.3, 10.849], [8.62, 8.555, 13.891], [5.177, 0.056, 6.776], [10.236, 8.836, 7.162], [8.065, 0.122, 8.475], [4.664, 8.468, 9.7], [1.171, 0.447, 10.402], [7.402, 3.502, 12.043], [1.141, 4.42, 7.556], [4.697, 5.555, 5.596], [9.629, 3.209, 10.238], [10.388, 2.529, 11.55], [2.021, 5.082, 5.191], [1.091, 3.98, 5.989], [5.146, 5.833, 10.307], [7.05, 9.049, 11.615], [6.965, 6.523, 6.739], [8.946, 9.84, 9.585], [4.777, 4.547, 9.345], [10.058, 4.743, 10.233], [5.476, 10.496, 8.339], [8.599, 7.352, 12.838], [4.266, 1.364, 6.377], [8.49, 2.088, 6.746], [3.159, 6.142, 5.721], [2.283, 10.496, 5.406], [5.043, 10.045, 9.789], [10.173, 8.953, 14.237], [10.405, 2.321, 9.035], [3.228, 4.616, 9.045], [9.384, 10.019, 6.366], [2.674, 8.983, 5.919], [4.204, 9.258, 6.497], [2.622, 1.268, 6.389], [8.585, 3.684, 6.403], [8.774, 4.814, 7.583], [2.877, 6.382, 7.309], [1.383, 1.595, 9.253], [6.706, 0.15, 6.17], [2.934, 7.616, 5.038], [1.292, 8.655, 6.751], [1.57, 6.405, 9.579], [8.154, 0.487, 6.897], [1.854, 2.555, 5.811], [8.262, 6.621, 9.194], [2.386, 2.589, 10.006], [8.008, 3.051, 10.508], [4.951, 3.08, 10.026], [9.471, 7.399, 6.969], [3.785, 2.088, 10.649], [7.084, 4.106, 5.812], [8.174, 8.669, 10.48], [0.078, 0.916, 11.501], [3.886, 0.531, 10.244], [7.7, 9.652, 12.982], [10.009, 3.853, 5.556], [5.543, 4.683, 7.959], [3.263, 7.272, 11.528], [0.426, 0.58, 13.012], [0.469, 10.363, 14.462], [0.522, 6.9, 11.826], [4.737, 7.312, 10.827], [2.164, 1.002, 7.949], [1.893, 6.356, 11.196], [2.068, 5.464, 8.372], [7.95, 2.441, 13.105], [3.764, 2.158, 12.241], [8.188, 4.957, 12.173], [8.352, 6.4, 7.602], [6.032, 5.204, 6.486], [10.206, 9.215, 8.743], [9.335, 3.858, 23.971], [1.829, 10.719, 23.352], [10.102, 2.404, 22.085], [6.439, 5.946, 20.667], [2.039, 8.997, 17.386], [1.621, 3.9, 19.614], [3.272, 9.119, 23.801], [10.022, 5.825, 22.003], [9.515, 9.582, 18.244], [0.516, 8.188, 18.302], [9.914, 9.202, 25.616], [5.943, 4.158, 22.799], [1.86, 2.124, 25.277], [3.041, 2.082, 23.614], [6.125, 7.781, 21.482], [4.92, 6.175, 22.761], [0.343, 4.905, 18.193], [4.089, 3.901, 23.767], [8.647, 1.94, 23.766], [0.61, 0.627, 21.713], [10.445, 6.651, 19.668], [6.771, 5.275, 24.512], [5.977, 0.602, 22.746], [7.931, 7.918, 20.131], [9.726, 7.552, 23.73], [7.173, 8.266, 25.542], [5.897, 7.139, 24.591], [10.348, 9.236, 21.216], [9.84, 10.694, 23.476], [1.465, 4.074, 23.478], [1.941, 9.17, 25.431], [6.704, 2.616, 23.774], [7.286, 9.485, 21.944], [0.586, 7.445, 25.191], [1.683, 7.334, 23.492], [2.142, 2.282, 21.696], [8.43, 9.924, 20.285], [2.225, 5.674, 21.658], [1.852, 5.55, 25.5], [5.492, 1.52, 19.7], [3.95, 10.838, 18.62], [0.362, 6.657, 17.069], [8.485, 2.742, 20.584], [6.897, 10.57, 19.224], [8.68, 5.762, 23.732], [8.292, 5.426, 18.356], [0.828, 4.132, 21.511], [4.926, 8.074, 19.861], [1.01, 7.431, 21.459], [2.984, 5.695, 23.792], [0.472, 3.907, 25.172], [7.853, 4.33, 21.876], [8.342, 9.062, 24.137], [9.856, 1.942, 25.459], [3.421, 9.382, 20.019], [4.164, 1.812, 16.076], [9.657, 1.201, 19.766], [7.34, 10.856, 24.135], [7.581, 3.811, 17.244], [9.876, 5.733, 25.512], [7.934, 1.746, 16.918], [5.357, 8.91, 23.354], [7.41, 7.29, 23.098], [2.791, 8.763, 21.895], [3.902, 7.286, 24.852], [4.268, 0.543, 24.039], [1.816, 10.735, 20.156], [7.795, 1.273, 21.719], [8.453, 5.904, 20.28], [5.338, 2.515, 21.595], [5.628, 4.318, 16.906], [0.648, 10.792, 25.065], [3.225, 10.549, 16.538], [9.767, 1.186, 17.488], [2.044, 7.845, 19.716], [2.245, 7.339, 15.112], [3.687, 4.005, 13.034], [1.982, 10.087, 14.884], [6.436, 1.026, 14.654], [4.038, 5.453, 19.522], [9.147, 6.349, 11.032], [4.16, 5.222, 14.664], [2.549, 3.322, 14.49], [9.925, 3.31, 17.472], [2.352, 1.989, 19.225], [6.666, 5.957, 14.273], [10.223, 3.413, 14.217], [7.785, 8.366, 15.223], [6.69, 8.393, 17.561], [5.854, 3.897, 12.507], [9.779, 4.192, 20.044], [3.717, 3.79, 16.171], [4.128, 2.83, 18.962], [2.339, 4.967, 11.917], [5.957, 7.811, 11.846], [2.238, 4.693, 17.216], [4.782, 10.587, 21.088], [10.145, 0.78, 15.503], [4.585, 9.313, 16.006], [8.19, 4.401, 15.544], [1.463, 1.425, 17.581], [7.012, 2.893, 19.283]]}, "run_times": ["melt and quench of 2 cells with the learned potential PET-MAD, 64 runs (174 atoms): 2,303 to 6,166 s each on 4 vCPUs (AMD EPYC, Intel Xeon).", "r²SCAN relaxation, 127 runs (174 atoms): 258 to 2,136 s each on 16 vCPUs (AMD EPYC, Intel Xeon).", "HSE06 single point, 4 runs (174 atoms): 678 to 1,135 s each on 16 vCPUs (AMD EPYC)."]}